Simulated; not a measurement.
{"step": "CH3CH2CH2C* → CH3CH2CHC* + H*", "face": "TiSi(210)", "about": "Part of a network of reactions for the thermal atomic layer deposition of TiSi on itself. The slab was cut from the crystal at rev-vdW-DF2's lattice (a = 6.520, b = 3.632, c = 4.994 Å), and is 8.2 Å thick, with its lowest 56% of atoms held and Si outermost. In rev-vdW-DF2 it had the lowest surface energy of 38 endings of 9 low-index faces that aren't polar, each in its smallest cell, at chemical potentials midway between those of the film's equilibria with its two neighbouring solids. In rev-vdW-DF2's tests of this slab with Cl, CO and an adatom, a finer k-mesh than the energies' moved an energy of adsorption by up to 0.005 eV (0.3%), a wider cell (where the site was the same) by 0.006 eV (0.4%), and more held layers by 0.03 eV (1.6%), where the percentages are of those energies' mean size.", "method": "Plane-wave PAW DFT in our DFT code. rev-vdW-DF2 made the structures and vibrations, from starts that learned potentials proposed, and r²SCAN+rVV10, optB88-vdW and RPBE are single points on those structures. optB88-vdW is close kin to rev-vdW-DF2, so their agreement shows little, and RPBE has no dispersion, so it binds large fragments too weakly. A star marks what is adsorbed. Each fragment is alone in its cell on a clean face, where a film that grows is crowded and rough. Energies are electronic, with no zero-point energy unless they say so. The slab is Ti32Si32, with its lowest 36 atoms held, in a cell of 0.97 nm² by 25 Å, with a dipole correction. Its k-mesh is 2×2 shifted for structures and 3×3 shifted for energies, which are extrapolated from a Gaussian smearing of 0.2 eV. Each energy had a search for lower electronic states. rev-vdW-DF2's also tested for a magnet, and the other methods have spin only where it found one. Wavenumbers are with the slab held still, so by the reduced mass the stretch of a bond to one of its atoms is too low, by up to about half where that atom is much the lighter. Reactants and products are each at their lowest found, and apart, from runs that aren't among those timed here. Atoms count as bonded within 1.22 times the sum of their covalent radii plus 0.1 Å, and hollows of different stacking aren't told apart.", "search": "The learned potential PET-MAD began 18 scans and 40 guesses with the bonds half made, and refined the lowest, which it also tried at 24 other places. Another learned potential climbed from 32 copies of the lowest tops. DFT tried 4 of the lowest paths, and a lower one may exist. Moves between sites and conformers are taken to be faster than the step. One calculator jumped between all these structures, which is the likely cause of any warning on its trajectory's energy.", "known_errors": ["Against 15 barriers of small molecules on Ru, Rh, Ir and NiAl, derived from measurements (three are those of functionals that match molecular beams, one of them RPBE), the mean absolute error was 0.41 eV (46% of the mean size) in rev-vdW-DF2, 0.50 (55%) in r²SCAN+rVV10, 0.35 (39%) in optB88-vdW and 0.16 (18%) in RPBE. On average rev-vdW-DF2 put the 7 from the gas 0.56 eV (77%) too low, the 5 splittings on the surface 0.29 eV (31%) too low and the 3 recombinations 0.28 eV (22%) too high. In rev-vdW-DF2, 29 differences between them of over 0.2 eV (0.87 on average) were 58% off, and 86% had the right sign. So rev-vdW-DF2 missed our pass mark (0.2 eV and 25%, with differences under 50% off and 85% right in sign). RPBE met it. Trends between faces are barely tested. No measured case had a halogen, a precursor or a large ligand, or was on Mo or a silicide.", "A random 162 steps were searched again on PET-MAD alone, about three times as hard and from another seed. In rev-vdW-DF2 its top was over 0.1 eV lower (about 14% of a typical barrier) in 24, and that much higher in 11. Only 10 of the lower ones were converged saddles that lead to the products, and those were at most 0.5 eV lower.", "As a test of the program alone, VASP made r²SCAN+rVV10 single points on the same structures for 1099 steps of smaller fragments without spin. Its barriers differed from our DFT code's by a mean 0.004 eV (0.6% of their mean size), and by at most 0.03."], "outcome": "The top is a saddle that was converged on DFT's forces, with a negative curvature along its mode. DFT relaxations from its two sides gave the structures before and after it. Those could stop at 0.05 eV/Å, so either may be a shelf and no true minimum.", "top_above_the_reactants_eV": {"rev-vdW-DF2": 0.59, "r²SCAN+rVV10": 0.66, "optB88-vdW": 0.64, "RPBE": 0.69, "range": "0.10 eV, 16% of their mean size (0.07 eV without RPBE)"}, "reaction_energy_eV": {"rev-vdW-DF2": 0.26, "r²SCAN+rVV10": 0.33, "optB88-vdW": 0.26, "RPBE": 0.46, "range": "0.20 eV, 61% of their mean size (0.07 eV without RPBE)", "signs": "agree"}, "rates": {"about": "By transition-state theory, at kT/h over the highest in free energy of the top and the two sides, with no tunnelling, diffusion or count of equivalent paths. Where two fragments meet, a constant is per site, and is to be multiplied by both coverages. The adsorbate's atoms vibrate harmonically on a rigid slab, with imaginary modes and those under 50 cm⁻¹ raised to that, which understates the entropy of what is loosely bound.", "°C": [200, 300, 400], "forward": {"rev-vdW-DF2_zero_point_change_to_the_top_eV": -0.16, "rev-vdW-DF2_prefactor_over_the_top_at_300_°C_per_s": "9.9e+12", "log10_rate_constant_per_s": {"rev-vdW-DF2": [8.3, 9.2, 9.9], "r²SCAN+rVV10": [7.6, 8.6, 9.3], "optB88-vdW": [7.9, 8.8, 9.5], "RPBE": [7.3, 8.4, 9.1], "range": [1.0, 0.8, 0.8], "range_without_RPBE": [0.7, 0.6, 0.6]}}, "backward": {"rev-vdW-DF2_zero_point_change_to_the_top_eV": -0.02, "rev-vdW-DF2_prefactor_over_the_top_at_300_°C_per_s": "9.0e+12", "log10_rate_constant_per_s": {"rev-vdW-DF2": [9.5, 10.2, 10.6], "r²SCAN+rVV10": [9.6, 10.2, 10.6], "optB88-vdW": [9.1, 9.8, 10.3], "RPBE": [10.6, 11.1, 11.4], "range": [1.5, 1.3, 1.1], "range_without_RPBE": [0.5, 0.4, 0.3]}}}, "in_rev-vdW-DF2": {"apart": {"CH3CH2CH2C*": "C to 1 Si and 2 Ti; C to 1 Ti; H to 1 Ti", "CH3CH2CHC*": "C to 1 Si and 2 Ti; C to 1 Ti", "H*": "H to 1 Si and 2 Ti"}, "along_the_path": {"before": {"eV_against_the_top_on_the_structures_mesh": -0.49, "parting_C2–H4_Å": 1.14, "bonded": "C to 1 Si and 2 Ti"}, "top": {"eV_against_the_top_on_the_structures_mesh": 0.0, "parting_C2–H4_Å": 1.69, "bonded": "C to 1 Si and 2 Ti; C to 1 Ti; H to 1 Ti"}, "after": {"eV_against_the_top_on_the_structures_mesh": -0.24, "parting_C2–H4_Å": 2.47, "bonded": "C to 1 Si and 2 Ti; C to 1 Ti; H to 1 Si and 2 Ti"}}, "at_the_top": {"bonds_to_the_slab_Å": {"C1–Si(s)": [1.92], "C1–Ti(s)": [2.04, 2.21], "C2–Ti(s)": [2.49], "H4–Ti(s)": [1.86]}, "own_bonds_Å": {"C1–C2": 1.42, "C2–C5": 1.51, "C5–C8": 1.53}, "bader_charge_e": -1.56, "bader_charges_e": {"C1": -1.28, "C2": -0.09, "C5": 0.06, "C8": 0.03}, "work_function_eV": {"clean": 4.59, "with_it": 4.2}, "d_band_centre_of_the_bonded_atoms_when_clean_eV": 1.05, "largest_move_of_a_slab_atom_Å": 0.17, "wavenumbers_cm-1": "920i 47 83 117 191 222 275 353 414 459 545 565 785 874 976 990 1047 1083 1224 1228 1277 1337 1359 1407 1421 1441 1450 2913 2934 2939 2954 3005 3014", "structure_Å": "C1 0.00 0.00 0.84; C2 0.94 -0.61 1.71; H3 1.68 0.05 2.19; H4 2.25 -1.11 0.77; C5 0.57 -1.79 2.58; H6 1.48 -2.35 2.87; H7 -0.07 -2.49 2.01; C8 -0.18 -1.32 3.83; H9 0.43 -0.61 4.41; H10 -0.42 -2.17 4.49; H11 -1.12 -0.82 3.55; Ti(s) 1.16 -1.03 -0.73; Ti(s) -1.66 0.22 -0.32; Si(s) 0.48 1.67 0.02"}}, "run_times": ["a search for a fragment's poses with the learned potential PET-MAD (75 atoms): 389 s on 16 vCPUs (Intel Xeon).", "a search for a step's saddles with the learned potential PET-MAD (75 atoms): 870 s on 16 vCPUs (Intel Xeon).", "rev-vdW-DF2 search for a saddle and its ends in our DFT code, with the learned potential PET-MAD choosing the steps, 2 runs (75 atoms): 391 to 1,711 s each on 16 vCPUs (Intel Xeon).", "rev-vdW-DF2 relaxation of a slab in our DFT code (64 atoms): 52 s on 16 vCPUs (Intel Xeon).", "rev-vdW-DF2 single point on a slab in our DFT code, with a search for lower electronic states, 3 runs (64 to 75 atoms): 60 to 278 s each on 16 vCPUs (AMD EPYC, Intel Xeon).", "r²SCAN+rVV10 single point on a slab in our DFT code, with a search for lower electronic states, 2 runs (64 to 75 atoms): 111 to 346 s each on 16 vCPUs (AMD EPYC, Intel Xeon).", "optB88-vdW single point on a slab in our DFT code, with a search for lower electronic states, 2 runs (64 to 75 atoms): 45 to 72 s each on 16 vCPUs (Intel Xeon).", "RPBE single point on a slab in our DFT code, with a search for lower electronic states, 2 runs (64 to 75 atoms): 32 to 79 s each on 16 vCPUs (Intel Xeon).", "searches for saddles and their ends with a learned potential, and not DFT (75 atoms): 16 s on one shared H100.", "rev-vdW-DF2 force constants of an adsorbate by finite differences in our DFT code, 2 runs (75 atoms): 477 to 992 s each on 16 vCPUs (AMD EPYC, Intel Xeon)."]}